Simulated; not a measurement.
{"formula": "Pd6Cu5Se", "space_group": "Immm", "property": "orbital make-up of the electronic states", "method": {"name": "r²SCAN, with Löwdin's projections of the states", "program": "our DFT code", "known_error": "In our tests on 61 crystals, our DFT code and VASP agreed within 0.05 eV on a centre and 1 point on a share nine times in ten, but another choice of orbitals often changes a share by 10 to 60% of itself, and typically moves a centre by 0.1 eV, or by 0.3 for an early metal's d and 0.7 for a metal's p."}, "notes": ["Our DFT code projects the states on free atoms' orbitals, made orthogonal by Löwdin's method, and our own script averages over energy, so counts and shares are approximate.", "A shell's centre is the mean energy of the middle 80% of its filled states, over all its element's atoms, and its marks are the means around their 10% and 90% points. Its count includes its share of the bonds, so a formally empty shell has one too.", "Energies are from the Fermi level, and states are counted down to −12 eV, or −17 for Se 4p. A shell may have gaps between its marks, so its centre is a mean and needn't be a level. Weight in a distant band can pull a mark far out, and the centre too.", "Densities of states are of both spins, and are converged to about 5%, except beside narrow peaks and in dips. Those at the Fermi level are averaged over about 0.1 eV, so beside a steep edge they take in its tail.", "The rest of the states lies in shells that aren't named, such as most elements' outer s, or in no orbital, as between the atoms. Most metals' empty p shells aren't projected on, so their neighbours' counts and shares take in part of that weight.", "These states are calculated without spin–orbit coupling, which would split Se 4p."], "structure": {"cell": {"a": 4.114, "b": 6.481, "c": 12.349}, "sites": [["Pd", "4g", 0, 0.253, 0], ["Pd", "8l", 0, 0.2432, 0.336], ["Cu", "2b", 0, 0.5, 0.5], ["Cu", "4i", 0, 0, 0.1655], ["Cu", "4j", 0.5, 0, 0.3163], ["Se", "2c", 0.5, 0.5, 0]], "relaxed_in": "r²SCAN", "starting_structure": "a calculated one from the Alexandria database"}, "values": {"filled_shells": {"Pd 4d": {"electrons_per_atom": 9.4, "centre_eV": -2.9, "lower_mark_eV": -4.9, "upper_mark_eV": -1.0}, "Cu 3d": {"electrons_per_atom": 9.8, "centre_eV": -2.18, "lower_mark_eV": -3.9, "upper_mark_eV": -1.0}, "Se 4p": {"electrons_per_atom": 4.2, "centre_eV": -5.74, "lower_mark_eV": -7.3, "upper_mark_eV": -1.2}}, "states_at_the_fermi_level_per_eV_per_atom": 0.32, "mean_states_per_eV_per_atom_in_ranges_from_the_fermi_level": {"−1.5 to 0 eV": 1.59, "−0.3 to 0 eV": 0.4, "0 to 0.3 eV": 0.34, "0 to 1.5 eV": 0.31}, "shares_at_the_fermi_level_percent": {"Pd 4d": 45, "Cu 3d": 18, "Se 4p": 16, "the rest": 21}, "states_at_the_fermi_level_per_eV_per_atom_of_its_element": {"Pd 4d": 0.29, "Cu 3d": 0.14, "Se 4p": 0.62}}, "ground_state": {"method": "r²SCAN", "program": "our DFT code", "energy_above_hull_meV_per_atom": 41, "magnetic_order": "none"}, "notes_on_the_results": {"notes": ["Within 1.5 eV of the Fermi level the density of states, per eV and atom and averaged over about 0.1 eV, is highest (3.41) at −1.35 eV. It stays above half of that from −2.43 to −0.78 eV, which reaches beyond those 1.5 eV. Within 1.5 eV of the Fermi level it is lowest (0.20) at +1.00 eV."]}, "run_times": {"this_property": ["Our DFT code, r²SCAN single point with density of states (12 atoms, 9×9×9 k-mesh, 17×17×17 k-mesh for the density of states): 85 s on 16 vCPUs (AMD EPYC)."]}}